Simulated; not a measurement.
{"formula": "Ca2TiMoO6", "space_group": "P-1", "property": "lattice thermal conductivity", "of": {"temperature_K": 300}, "method": {"name": "the phonons' Boltzmann equation with three-phonon, four-phonon and isotope scattering but none by spins, and wave-like tunnelling between branches, on forces from r²SCAN+U", "program": "The DFT code, phono3py 4.13 and FourPhonon 1.3, with our own scripts for the force constants", "known_error": "Our test against measurement left out runs that failed such a check."}, "notes": ["The crystal is taken as perfectly ordered, and any mixing of its elements on one kind of site, as in a solid solution, would usually lower the conductivity, and greatly if their masses differ widely.", "The forces are those of the antiferromagnetic state that was calculated, at 0 K. Heat that the spins carry is left out, and so is their scattering of phonons. That scattering would lower the lattice's part, above all where the spins are disordered. In our test at 300 K, MnF₂, MnO and MnTe, and NiO and Fe₂O₃ with a U, came out at 0.7 to 1.4 times their measured conductivities, but Cr₂O₃ at 3.4 times.", "An element's sites are numbered in the order in which the structure lists them.", "Wavevectors q are in the reciprocal axes of the conventional cell.", "The remaining notes are on the crystal's structure and ground state.", "The gap in r²SCAN+U may be too narrow, but a U on Mo or W can also open a gap in a crystal that is really a metal.", "r²SCAN+U can choose the wrong magnetic order, or give one to a crystal that really has none.", "With a U, an order of the d orbitals can distort a crystal far more than it really does."], "caution": "Some of these results are doubtful; see the notes after them.", "values": {"conductivity_W_per_m_K": null}, "structure": {"cell": {"a": 5.421, "b": 5.573, "c": 7.673, "alpha": 89.89, "beta": 89.73, "gamma": 89.98}, "sites": [["Ca", "2i", 0.0143, 0.5529, 0.251], ["Ca", "2i", 0.4884, 0.0449, 0.249], ["Ti", "1a", 0, 0, 0], ["Ti", "1b", 0, 0, 0.5], ["Mo", "1e", 0.5, 0.5, 0], ["Mo", "1h", 0.5, 0.5, 0.5], ["O", "2i", 0.0863, 0.0255, 0.7496], ["O", "2i", 0.1958, 0.285, 0.4516], ["O", "2i", 0.2018, 0.2928, 0.0446], ["O", "2i", 0.2873, 0.8026, 0.0458], ["O", "2i", 0.2937, 0.7947, 0.4545], ["O", "2i", 0.4135, 0.5241, 0.7501]], "relaxed_in": "r²SCAN+U (U = 1.4 eV on Ti and 2.7 eV on Mo)", "starting_structure": "a calculated one from the Open Quantum Materials Database"}, "ground_state": {"method": "r²SCAN+U", "program": "dft", "energy_above_hull_meV_per_atom": 5, "magnetic_order": "antiferromagnetic"}, "notes_on_the_results": {"notes": ["The conductivity isn't settled, since the fitted force constants miss the cubic forces by 39.6%, where the limit is 25%. That is a failure of the fit, which in a magnet or a metal can come of the electrons changing their state as the atoms move.", "The solution itself came to 5.50 W/(m K), as a mean over directions. That and the figures below may be far off, and count as no values. The force constants were fitted to the forces in 68 randomly displaced supercells, with Born charges found by perturbation theory with PBEsol+U, on the crystal as relaxed in that, with a U of 4.38 eV on Mo.", "By direction, the solution came to 5.50 W/(m K) along a, 5.51 along b and 5.49 along c, and its principal values are 5.35, 5.54 and 5.63. The lowest lies 48° from c.", "The heat capacity is 2.82 MJ/(m³ K). In displacements as large as classical thermal motion's, the cubic forces are 15% of the harmonic ones. The strongest bonds set that figure, which says little of a loosely held atom. Over all the modes, most of which carry little heat, the phonons' widths are on average 2.3% of their frequencies. Four-phonon collisions make 5% of the scattering of those that carry the heat.", "Half of the heat is carried by phonons below 88 cm⁻¹, and nine tenths below 241, in a spectrum that reaches 756. Half is carried by free paths of over 25 nm, in modes that hold 0.64% of the heat capacity. Half is carried by phonons that are faster than 3.9 km/s, and half by those that live longer than 5.0 ps. These medians follow whichever modes still carry the heat, so more scattering can raise them.", "By frequency, in steps of 50 cm⁻¹ from zero, the shares of the heat are 18, 40, 18, 9, 6, 3 and 2%, with 4% above 350. By branch, counted from the lowest at each wavevector, the first 6 carry 25, 20, 25, 3, 1 and 1%, and the other 54 together 26%.", "These are the 8 modes with the largest shares of the heat on this mesh of 315 wavevectors, each with its number of equivalent wavevectors, its frequency, speed and lifetime, and their joint share: branch 3 at q = (1/9, 0, 0), ×2, 54 cm⁻¹, 7.8 km/s, 24 ps, 5.1%; branch 3 at q = (0, 1/7, 0), ×2, 70 cm⁻¹, 7.8 km/s, 14 ps, 4.1%; branch 1 at q = (0, 1/7, 0), ×2, 39 cm⁻¹, 4.5 km/s, 24 ps, 2.4%; branch 1 at q = (1/9, 0, 0), ×2, 29 cm⁻¹, 4.2 km/s, 37 ps, 2.2%; branch 2 at q = (0, 0, 1/5), ×2, 40 cm⁻¹, 4.5 km/s, 19 ps, 1.9%; branch 1 at q = (0, 0, 1/5), ×2, 35 cm⁻¹, 4.0 km/s, 22 ps, 1.7%; branch 2 at q = (1/9, 0, 0), ×2, 32 cm⁻¹, 5.0 km/s, 18 ps, 1.6%; branch 1 at q = (1/9, 1/7, 0), ×2, 45 cm⁻¹, 4.3 km/s, 22 ps, 1.6%. The modes nearest Γ also stand for the longer waves that the mesh misses, so their shares, and those of the lowest frequencies, depend on the mesh.", "It would be 4% higher without four-phonon scattering, 1% higher with one isotope of each element, and the same by relaxation times, which treat every collision as resisting the flow. Tunnelling between modes gives 14% of it, or 0.79 W/(m K), which is left out of the shares of the heat above. Our own correction for the longest sound waves, which phono3py's mesh samples poorly, gives 14% of the conductivity. In grains of 100 nm, whose walls scatter every phonon, it is 4.23 W/(m K), or 77% as much. That includes 0.79 W/(m K) of tunnelling, which was calculated again with the walls' scattering added to the modes' widths. Of the heat in those grains, tunnelling aside, half is carried below 103 cm⁻¹ and nine tenths below 279, and the lowest three branches carry 60%. With tunnelling, the conductivity within such a grain is 4.09 W/(m K) along a, 4.04 along b and 4.57 along c. Tunnelling isn't calculated again for the mean values without four-phonon scattering and with one isotope of each element, but is held at 0.79 W/(m K).", "By the fitted force constants, the lowest optical mode at Γ is 115 cm⁻¹, with 30% of its kinetic energy on Ti (15% on Ti2 and 14% on Ti1), 28% on Mo (15% on Mo2 and 13% on Mo1), 24% on O and 18% on Ca (15% on Ca1); and the lowest mode of the waves that double the cell, at q = (0, 0, 1/2), is 78 cm⁻¹, with 34% of its kinetic energy on Mo (34% on Mo1), 25% on O, 24% on Ca (13% on Ca2 and 11% on Ca1) and 17% on Ti (17% on Ti1). A mode can be low because its atoms are heavy, so these shares needn't show which atom is held most loosely.", "A separate calculation of its harmonic spectrum, by frozen waves, found no imaginary mode at its own wavevectors.", "The remaining notes are on the crystal's structure and ground state.", "The crystal's structure is within 0.1 Å of space group P2_1/m.", "The crystal's relaxation began in space group P2_1/m with 20 atoms in the primitive cell, and didn't keep that symmetry."]}, "run_times": {"this_property": ["Drawing of randomly displaced supercells: 6 s on 4 vCPUs (Intel Xeon).", "r²SCAN+U single point, 73 runs (spin-polarised): from 2.5 min (120 atoms, 6 k-points) to 37 min (200 atoms, 9 k-points) on 16 vCPUs (Intel Xeon), summing to 9.5 h.", "r²SCAN+U single point, unfinished (200 atoms, 4 k-points, spin-polarised): 5.0 h on 16 vCPUs (Intel Xeon).", "PBEsol+U single point, 2 runs (40 atoms, 3×3×3 k-mesh, spin-polarised): 8 to 22 s each on 16 vCPUs.", "PBEsol+U search for the lowest filling of the orbitals (40 atoms, 8 k-points, spin-polarised, light settings): 3.5 min on 4 vCPUs (Intel Xeon).", "PBEsol+U relaxation, 2 runs (40 atoms, spin-polarised): 62 s (90 k-points, 2 steps) and 71 s (3×3×3 k-mesh, 8 steps) on 16 vCPUs (Intel Xeon).", "PBEsol+U single point with band energies, 2 runs (40 atoms, 90 k-points, spin-polarised): 29 s (bands at 35 k-points) and 2.0 min (bands at 69 k-points) on 16 vCPUs.", "PBEsol+U DFPT permittivity and Born charges with their ground state (40 atoms, 48 k-points, further k-points of its own for the field's response, spin-polarised): 16 min on 16 vCPUs (Intel Xeon).", "phono3py and FourPhonon, phonon Boltzmann transport with three-phonon scattering and randomly sampled four-phonon processes, after a fit of force constants to given forces (20 atoms, 315 three-phonon q-points): 15 min on 16 vCPUs (AMD EPYC).", "Together these used 242 vCPU-hours."]}}